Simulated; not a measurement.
{"formula": "In3TeI7", "space_group": "P3m1", "property": "electric field gradients and quadrupole couplings", "method": {"name": "r²SCAN+rVV10", "program": "dft", "known_error": "In our tests on 74 crystals, 83 quadrupole couplings of various elements lay typically 10% from the measured ones, and within 25% four times in five, though small ones can be far off."}, "notes": ["The gradients are for atoms at rest. Vzz is the tensor's principal value of largest size. A coupling is the size of eQVzz/h, for the isotope's tabulated quadrupole moment Q (Stone, IAEA, INDC(NDS)-0833, 2021). A site's number counts its element's sites in the structure's order.", "Spin–orbit coupling is left out, which can move the gradients at and beside In, Te and I. In our tests it moved some heavy elements' by next to nothing, and Bi's in Bi₂Se₃ by over half.", "The remaining notes are on the crystal's structure and ground state.", "The gap of a halide in r²SCAN+rVV10 is typically 25 to 35% too narrow, by our tests.", "With spin–orbit coupling a gap in r²SCAN+rVV10 is usually too narrow, so it needn't be nearer the real one than the gap without."], "structure": {"cell": {"a": 8.359, "c": 6.812}, "sites": [["In", "3d", 0.1582, 0.8418, 0], ["Te", "1a", 0, 0, 0.2486], ["I", "1b", "1/3", "2/3", 0.7448], ["I", "3d", 0.4992, 0.5008, 0.2343], ["I", "3d", 0.8334, 0.1666, 0.7358]], "relaxed_in": "r²SCAN+rVV10", "starting_structure": "a calculated one from the Alexandria database"}, "values": {"sites": {"In": {"Vzz_1e21_V_per_m2": -3.1, "asymmetry": 0.05, "isotope": "115In", "quadrupole_coupling_size_MHz": 57.9, "highest_NQR_line_MHz": 9.64}, "Te": {"Vzz_1e21_V_per_m2": -11.6, "asymmetry": 0.0}, "I1": {"Vzz_1e21_V_per_m2": -11.0, "asymmetry": 0.0, "Vzz_axis": "along c", "isotope": "127I", "quadrupole_coupling_size_MHz": 183, "highest_NQR_line_MHz": 54.9}, "I2": {"Vzz_1e21_V_per_m2": -44.2, "asymmetry": 0.26, "Vzz_axis": "at 89° to its shortest bond (to In)", "isotope": "127I", "quadrupole_coupling_size_MHz": 735, "highest_NQR_line_MHz": 218}, "I3": {"Vzz_1e21_V_per_m2": -43.8, "asymmetry": 0.23, "Vzz_axis": "at 89° to its shortest bond (to In)", "isotope": "127I", "quadrupole_coupling_size_MHz": 729, "highest_NQR_line_MHz": 216}}}, "ground_state": {"method": "r²SCAN+rVV10", "program": "dft", "energy_above_hull_meV_per_atom": 18, "magnetic_order": "none"}, "notes_on_the_results": {"notes": ["By Löwdin's projections, I1's p orbital along the axis of Vzz holds 1.77 electrons, and the two across it 1.67 each on average; I2's p orbital along the axis of Vzz holds 1.94 electrons, and the two across it 1.63 each on average; I3's p orbital along the axis of Vzz holds 1.93 electrons, and the two across it 1.64 each on average. These counts move charge from anions to cations, so they compare only between sites with like neighbours, and to about 0.03 electron. In our tests such counts followed large changes of a gradient, but not always those of about 10%."]}, "run_times": {"this_property": ["r²SCAN+rVV10 single point with electric field gradients (11 atoms, 150 k-points): 98 s on 4 vCPUs (Intel Xeon).", "r²SCAN+rVV10 single point (11 atoms, 150 k-points): 2.3 min on 4 vCPUs (Intel Xeon).", "Together these used 16 vCPU-minutes."]}}